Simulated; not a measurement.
{"reaction": "NiCl2(C2H4) → NiCl2 + C2H4", "what": "Loss of C2H4 from dichloro(ethylene)nickel as a neutral molecule, in the gas", "ligands": {"C2H4": "ethylene"}, "about": "Each species is calculated as one uncharged molecule in vacuum, in its lowest form found, whatever its form in a real solid, liquid or vapour. Molecules are chosen to fill series, and some have never been made.", "series": ["Loss of C2H4 from MCl2(C2H4) as a neutral molecule, in the gas", "Loss of L from NiCl2L as a neutral molecule, in the gas"], "method": {"program": "The DFT code, in Gaussian basis sets, with all electrons and scalar relativity (X2C).", "structures": "Shapes, conformers and spins were searched with the learned potential OrbMol-v2. The lowest few of each spin were then relaxed in PBE0-D3(BJ), which also gave the harmonic vibrations. That used x2c-TZVPPall on C and H, and the energies' basis on other atoms.", "energies": "Single points on those structures, each with a search for lower electronic states, in x2c-TZVPPall (quadruple zeta from K on) with added diffuse functions, and with no counterpoise correction. Open shells are unrestricted, and so is a singlet where that lowers it. Each species has the spin that is lowest in ωB97M-V, which is the main method. ωB97M(2) is a double hybrid. Its second-order term can fail badly for a partly filled d shell, above all in the first row.", "CCSD(T)": "On restricted Hartree–Fock orbitals, in x2c-TZVPPall, plus MP2's change on going to x2c-QZVPPall with added diffuse functions. Hf to Hg instead have cc-pwCVTZ-PP and cc-pwCVQZ-PP, with core potentials. The valence is correlated, with any shells just under it, and the rest is frozen. It isn't extrapolated to a complete basis. Where CCSD(T)'s reference wasn't Hartree–Fock's lowest determinant, both runs of MP2 kept that reference, by maximum overlap. ", "thermal_terms": "An ideal gas at 1 bar, of rigid rotors with PBE0-D3(BJ)'s unscaled harmonic vibrations. The entropy of modes under about 100 cm⁻¹ is damped by Grimme's formula. Only one conformer counts, so entropies and free energies of floppy molecules are rough. All the methods share these terms, and the spin–orbit shift.", "charges_and_bond_orders": "Intrinsic charges and spin populations come from the DFT code's own form of intrinsic atomic orbitals, and bond orders are Wiberg–Mayer indices in similar orbitals.", "spin_orbit_coupling": "Only degenerate radicals' first-order lowering is counted, from their PBE0 orbitals, or for a free atom from the DFT code's built-in PBE atom."}, "check_against_measurements": "On 25 measured binding enthalpies of neutral ligands (mostly CO on transition metals, and amines and ethers on group 13), ωB97M-V is off by a mean of 13 kJ/mol (12%), and misses the marks that were set beforehand. Its changes between like molecules are 52% off, and 23 of the 27 clear ones have the right sign. The other methods' mean errors are PBE0-D3(BJ) 14% (a miss), r²SCAN-D4 17% (a miss), ωB97M(2) 27% (a miss), CCSD(T) 9.9% on 18. CCSD(T)'s leaves out 2 cases with a free Cu atom or opposed spins, withheld by a rule made after this check showed that such values can be far off.", "check_of_the_search": "Of 139 random reactions that were searched again, with 2.5 times the effort and other random starts, 0 of 263 species and 2 of 32 saddles came out over 4 kJ/mol lower. The largest fall in a barrier was 41 kJ/mol (13%). The reaction enthalpies moved by a mean of 0.1 kJ/mol (0.04%). That leaves out 1 whose repeat hadn't ended.", "doubts": ["Some of these results are doubtful; see the notes after them."], "products_less_reactants": {"enthalpy_at_298_K_kJ_per_mol": {"ωB97M-V": 57.8, "PBE0-D3(BJ)": 61.1, "r²SCAN-D4": 66.3, "ωB97M(2)": 65.4, "CCSD(T)": 61.3}, "agreement": "The 5 values agree on its sign. They span 8 kJ/mol, or 15% of ωB97M-V's.", "its_parts_kJ_per_mol": {"ωB97M-V electronic energy": 62.8, "spin–orbit shift": -0.2, "PBE0-D3(BJ) zero-point energy": -6.0, "heating to 298 K": 1.2}, "PBE0-D3(BJ)_entropy_at_298_K_J_per_mol_K": 124, "ωB97M-V_Gibbs_energy_at_1_bar_kJ_per_mol": {"298 K": 21, "500 K": -5, "700 K": -30}, "D3(BJ)_dispersion's_part_of_PBE0's_value_kJ_per_mol": 11.5}, "the_broken_bond_in_PBE0-D3(BJ)": {"ligand": "C2H4", "binds": "by 2 of its 2 possible donor atoms", "distances_Å": {"Ni–C": [2.302, 2.303]}, "sum_of_those_bonds'_orders": 0.38, "ligand's_intrinsic_charge_e": 0.08, "ligand's_Bader_charge_e": 0.15, "electronic_energy_to_part_the_unrelaxed_fragments_kJ_per_mol": 80, "their_relaxation_afterwards_kJ_per_mol": {"the rest": -12, "the ligand": -2}}, "ceilings_on_the_rate": {"method": "A rough ceiling, as no path was searched: the equilibrium constant, times the rate at which the two products would rejoin if every collision of hard spheres 5 Å across did so, and at most kT/h. A barrier to rejoining, a change of spin or the need to line up makes the real rate lower, perhaps by powers of ten. It's the forward rate alone, in the high-pressure limit, so a small molecule at a reactor's pressure can be far slower, and a surface far faster. The rates aren't checked against measurements, and an error of 10 kJ/mol changes one 8-fold at 300 °C. The methods share their entropies, whose error can be tenfold too, and isn't in the spread.", "200 °C": {"log10_of_the_rate_per_s": {"ωB97M-V": 10.1, "PBE0-D3(BJ)": 9.7, "r²SCAN-D4": 9.1, "ωB97M(2)": 9.2, "CCSD(T)": 9.7}, "spread_across_methods_in_powers_of_ten": 0.9, "in_ωB97M-V": {"set_by": "the products' parting", "ΔH_kJ_per_mol": 56, "log10_of_the_prefactor_of_exp(−ΔH/RT)_per_s": 16.3}}, "300 °C": {"log10_of_the_rate_per_s": {"ωB97M-V": 11.1, "PBE0-D3(BJ)": 10.8, "r²SCAN-D4": 10.4, "ωB97M(2)": 10.5, "CCSD(T)": 10.8}, "spread_across_methods_in_powers_of_ten": 0.8, "in_ωB97M-V": {"set_by": "the products' parting", "ΔH_kJ_per_mol": 55, "log10_of_the_prefactor_of_exp(−ΔH/RT)_per_s": 16.2}}, "400 °C": {"log10_of_the_rate_per_s": {"ωB97M-V": 11.9, "PBE0-D3(BJ)": 11.6, "r²SCAN-D4": 11.2, "ωB97M(2)": 11.3, "CCSD(T)": 11.6}, "spread_across_methods_in_powers_of_ten": 0.7, "in_ωB97M-V": {"set_by": "the products' parting", "ΔH_kJ_per_mol": 54, "log10_of_the_prefactor_of_exp(−ΔH/RT)_per_s": 16.1}}}, "species": [{"species": "NiCl2(C2H4)", "name": "dichloro(ethylene)nickel", "formula": "C2H4Cl2Ni", "spin": "triplet", "⟨S²⟩_in_ωB97M-V": 2.007, "spins_tried": ["singlet", "triplet"], "electronic_energies_of_other_low_spins_over_this_one_kJ_per_mol": {"broken-symmetry singlet (a mixture of spins, with ⟨S²⟩ = 0.66 in ωB97M-V)": {"ωB97M-V": 44.6, "PBE0-D3(BJ)": 35.7, "r²SCAN-D4": 17.1, "ωB97M(2)": 3.8}}, "starts_relaxed": {"by the learned potential": 82, "by DFT, until clearly higher": 3}, "in_PBE0-D3(BJ)": {"bonds_to_the_centre": [{"ligand": "Cl", "count": 2, "distances_Å": {"Ni–Cl": 2.113}, "bond_order": 0.59, "relaxed_force_constant_N_per_m": 216, "ligand's_intrinsic_charge_e": -0.62}, {"ligand": "C2H4", "count": 1, "binds": "by 2 of its 2 possible donor atoms", "distances_Å": {"Ni–C": [2.302, 2.303]}, "sum_of_those_bonds'_orders": 0.38, "ligand's_intrinsic_charge_e": 0.08}], "angles_degrees": {"C2H4–Ni–Cl": [102], "Cl–Ni–Cl": [156]}, "centre's_charge_e": {"intrinsic": 1.16, "Bader": 1.05}, "centre's_intrinsic_spin_population": 1.66, "dipole_moment_D": 3.8, "highest_filled_level_eV": -8.07, "orbital_gap_eV": 4.28, "zero_point_energy_kJ_per_mol": 146.5, "entropy_at_298_K_J_per_mol_K": 379, "strongest_harmonic_infrared_bands_[cm⁻¹,km/mol]": [[120, 13], [384, 12], [472, 108], [1035, 78], [1464, 18]], "atoms_Å": "Ni 0.000 0.000 0.000; Cl -0.640 -1.166 1.641; Cl 0.108 0.601 -2.022; C 1.854 1.037 0.886; C 0.814 1.867 1.074; H 2.136 0.314 1.642; H 2.479 1.116 0.004; H 0.573 2.636 0.349; H 0.229 1.833 1.986"}}, {"species": "NiCl2", "name": "nickel dichloride", "formula": "Cl2Ni", "spin": "triplet", "⟨S²⟩_in_ωB97M-V": 2.007, "spins_tried": ["singlet", "triplet"], "electronic_energies_of_other_low_spins_over_this_one_kJ_per_mol": {"broken-symmetry singlet (a mixture of spins, with ⟨S²⟩ = 1.00 in ωB97M-V)": {"ωB97M-V": 66.2, "PBE0-D3(BJ)": 56.2, "r²SCAN-D4": 55.9, "ωB97M(2)": 49.9}}, "starts_relaxed": {"by the learned potential": 14, "by DFT, until clearly higher": 7}, "in_PBE0-D3(BJ)": {"bonds_to_the_centre": [{"ligand": "Cl", "count": 2, "distances_Å": {"Ni–Cl": 2.054}, "bond_order": 0.73, "relaxed_force_constant_N_per_m": 266, "ligand's_intrinsic_charge_e": -0.55}], "angles_degrees": {"Cl–Ni–Cl": [180]}, "centre's_charge_e": {"intrinsic": 1.11, "Bader": 1.05}, "centre's_intrinsic_spin_population": 1.67, "dipole_moment_D": 0.0, "highest_filled_level_eV": -9.29, "orbital_gap_eV": 4.77, "zero_point_energy_kJ_per_mol": 6.3, "entropy_at_298_K_J_per_mol_K": 284, "strongest_harmonic_infrared_bands_[cm⁻¹,km/mol]": [[526, 133]], "atoms_Å": "Ni 0.000 0.000 0.000; Cl -1.714 0.454 1.037; Cl 1.713 -0.454 -1.037"}}, {"species": "C2H4", "name": "ethylene", "formula": "C2H4", "smiles": "C=C", "spin": "singlet"}], "notes_on_the_results": {"doubts": ["The DFT code warned of NiCl2 in CCSD(T) (reference not lowest), so that method's value is less sure."]}, "run_times": ["search over shapes, conformers and spins, with the learned potential OrbMol-v2, 3 runs (3 to 9 atoms): 14 to 107 s each on 4 vCPUs (AMD EPYC).", "PBE0-D3(BJ) relaxations and vibrations, in the DFT code, 3 runs (3 to 9 atoms): 10 to 970 s each on 4 vCPUs (AMD EPYC).", "single points in four functionals, with PBE0's charges and bond orders, in the DFT code, 5 runs (3 to 9 atoms): 17 to 517 s each on 4 vCPUs (AMD EPYC).", "CCSD(T) in a triple-zeta basis, and MP2 in a quadruple-zeta one, in the DFT code (9 atoms): 501 s on 16 vCPUs (AMD EPYC).", "CCSD(T) in a triple-zeta basis, and MP2 in a quadruple-zeta one, in the DFT code, 3 runs (3 to 6 atoms): 5 to 153 s each on 4 vCPUs (AMD EPYC, Intel Xeon).", "PBE0-D3(BJ) single points of the two unrelaxed fragments, in the DFT code (3 atoms): 28 s on 4 vCPUs (AMD EPYC)."]}